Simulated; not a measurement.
{"formula": "Rb2SrNpO4", "space_group": "P2/m", "property": "Bader charges", "method": {"name": "r²SCAN+U (U = 1 eV on Np), with Bader's analysis of the density", "program": "our DFT code", "known_error": "In our tests on over 100 crystals, our DFT code's and VASP's mean charges of an element differed by 0.01 e in the median, and by about 0.3 e at most, in perchlorates, where our DFT code's match a calculation with all the electrons."}, "notes": ["A Bader charge is not an oxidation state: in a salt it's usually smaller, and in an alloy it also counts how the atoms share the space.", "Our own script averages the atoms' charges, and gives any maximum of the density on a bond between two like atoms of a non-metal or metalloid to those atoms.", "The values leave out spin–orbit coupling.", "The remaining notes are on the crystal's structure and ground state.", "The ground state's moments on neptunium are the spins alone, without the orbital moments that spin–orbit coupling brings. The real moments on neptunium, and their order, may be quite different, or they may vanish.", "With spin–orbit coupling a gap in r²SCAN+U is usually too narrow, so it needn't be nearer the real one than the gap without.", "r²SCAN+U can choose the wrong magnetic order, or give one to a crystal that really has none."], "caution": "The crystal's structure or ground state is in some doubt; see the notes after the results.", "values": {"mean_charges_e": {"Rb": 0.81, "Sr": 1.56, "Np": 2.4, "O": -1.39}, "mean_basin_volumes_Å3": {"Rb": 24.7, "Sr": 17.1, "Np": 17.4, "O": 16.5}}, "structure": {"cell": {"a": 6.327, "b": 3.639, "c": 6.849, "beta": 108.09}, "sites": [["Rb", "1a", 0, 0, 0], ["Rb", "1e", 0.5, 0.5, 0], ["Sr", "1f", 0, 0.5, 0.5], ["Np", "1g", 0.5, 0, 0.5], ["O", "2m", 0.2653, 0, 0.6784], ["O", "2n", 0.2939, 0.5, 0.3172]], "relaxed_in": "r²SCAN+U (U = 1 eV on Np)", "starting_structure": "a calculated one from the Alexandria database"}, "ground_state": {"method": "r²SCAN+U", "program": "our DFT code", "energy_above_hull_meV_per_atom": 0, "magnetic_order": "ferromagnetic", "kind_of_order_is_decided_in_this_method": false}, "notes_on_the_results": {"notes": ["The remaining notes are on the crystal's structure and ground state.", "The magnetic order is undecided, since the lowest states are too close to rank with confidence.", "The gap depends on the order: in r²SCAN+U and on the same k-points, another state, with opposed spins and no net moment, has a gap that is 0.14 eV wider."]}, "run_times": {"this_property": ["Our DFT code, r²SCAN+U single point with Bader charges (8 atoms, 240 k-points, spin-polarised): 81 s on 4 vCPUs (Intel Xeon)."]}}